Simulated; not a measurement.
{"material": "amorphous Zr₃₄W₂₄Cu₂₃Si₁₉", "family": "amorphous metals", "design": {"base": "Zr", "second": "Si", "second_percent": 19, "third": "Cu", "third_percent": 23, "fourth": "W", "fourth_percent": 24}, "nominal_atomic_percent": {"Cu": 23.0, "Si": 19.0, "W": 24.0, "Zr": 34.0}, "method": "The learned potential PET-MAD-S 1.6 cooled 6 melts of about 100 atoms (starting temperature 2700 to 3000 K) at 30 to 33 K/ps, with its pressure corrected to DFT's, to 45% of their starting temperature, and then to 300 K in a few ps. r²SCAN then relaxed each glass's atoms and volume at 0 K. So fast a quench leaves more disorder than a real glass has, and the composition may really crystallise or unmix. VASP then calculated the cells in r²SCAN at one k-point, without spin. A cell counts as relaxed if no force is over 0.15 eV/Å. For the moduli, our DFT code relaxed the atoms of each cell further, to a tolerance of 0.01 eV/Å, in r²SCAN at one k-point, at VASP's volume and with spin treated as in VASP. In the cells that gave moduli, no atom moved by more than 0.03 Å. Our DFT code then relaxed the atoms again under each of six strains, at ±1%. A cell gives no moduli if an atom then moves by over 0.15 Å. The cells that stay elastic may be stiffer than the others. A standard error from two or three cells can be far too small. One k-point is coarse for a metal, so a finer mesh could move the moduli either way. The moduli are Voigt's averages, an upper bound. Neighbours are counted within the mean of their solid-angle shells, and their means are over the atoms. The mean bond length averages each kind of bond's median. In the list of neighbours alone, the pairs of Zr with any metal are instead counted up to the first minimum in each pair's radial distribution function, pooled over our metallic glasses: 3.82 Å for Cu–Zr, 4.02 Å for W–Zr and 4.18 Å for Zr–Zr. Those minima are broad, and cutoffs that were 0.1 Å shorter would lower the count around Zr by 2%. The longest of those pairs needn't touch. The solid-angle shells leave out a large atom's furthest neighbours, so the mean coordination number is under this list's average of 13.0, and the mean bond length is shorter than it would be over this list's pairs. Counts up to those minima weren't in the check against measurements. The formation energy is from the elements' crystals and molecules, whose runs had their own cutoff and k-meshes, with no correction.", "check_against_measurements": {"summary": "Against measurements on amorphous metals, this method's mean error, and its root-mean-square error in a change, were: density 3% high and 9% (31 cases); Young's modulus 9% low and 17% (58 cases, and 2 with no value). Over amorphous materials of all sorts, they were 1% high and 2% for 50 bond lengths, and 1% high and 13% for 53 coordination numbers. No formation energy or thermal conductivity was compared. Magnetisations were compared almost only for alloys rich in Fe, Co and Ni. The spins start parallel, so a dilute alloy can keep a moment here and really be no ferromagnet, as Co₄₅Y₅₅ did, with 0.12 T. Moduli for which DFT relaxed the atoms under strain, as here, weren't compared with measurements. In those that were, a learned potential proposed how the atoms shift, which relaxes them less fully, and so gives stiffer values. So this record's method is probably further below measured moduli, on average, than that comparison shows.", "properties": {"density": {"bar": "missed, with an error in a change of 9%, against a bar of 5.5% and 80% for predicting no change", "least_change_taken_as_resolved": "10%"}, "Young's modulus": {"bar": "unchecked", "least_change_taken_as_resolved": "22%"}}}, "caution": "Some of these results are doubtful; see the notes after them.", "density_g_per_cm3": {"mean": 9.299, "standard_error": 0.013, "cells": 6}, "youngs_modulus_gpa": {"mean": 119.399, "standard_error": 3.725, "cells": 3}, "mean_coordination": {"mean": 12.037, "standard_error": 0.037, "cells": 6}, "mean_bond_length_angstrom": {"mean": 2.881, "standard_error": 0.004, "cells": 6}, "formation_energy_ev_per_atom": {"mean": -0.134, "standard_error": 0.003, "cells": 6}, "reuss_lower_bound_on_youngs_modulus_gpa": 112.724, "neighbours": {"Cu": {"Cu": {"number": 2.565, "median_distance_angstrom": 2.575}, "Si": {"number": 1.551, "median_distance_angstrom": 2.483}, "W": {"number": 2.275, "median_distance_angstrom": 2.738}, "Zr": {"number": 4.841, "median_distance_angstrom": 2.891}}, "Si": {"Cu": {"number": 1.877, "median_distance_angstrom": 2.483}, "Si": {"number": 0.596, "median_distance_angstrom": 2.912}, "W": {"number": 2.307, "median_distance_angstrom": 2.598}, "Zr": {"number": 5.342, "median_distance_angstrom": 2.835}}, "W": {"Cu": {"number": 2.181, "median_distance_angstrom": 2.738}, "Si": {"number": 1.826, "median_distance_angstrom": 2.598}, "W": {"number": 3.458, "median_distance_angstrom": 2.744}, "Zr": {"number": 5.472, "median_distance_angstrom": 3.111}}, "Zr": {"Cu": {"number": 3.275, "median_distance_angstrom": 2.891}, "Si": {"number": 2.985, "median_distance_angstrom": 2.835}, "W": {"number": 3.863, "median_distance_angstrom": 3.111}, "Zr": {"number": 5.814, "median_distance_angstrom": 3.421}}}, "notes_on_the_results": {"remarks": ["Cell 2 gave no elastic constants. An atom moved by over 0.15 Å under a strain of 1%, which doesn't count as elastic.", "Cell 4 gave no elastic constants. An atom moved by over 0.15 Å under a strain of 1%, which doesn't count as elastic.", "Cell 5 gave no elastic constants. An atom moved by over 0.15 Å under a strain of 1%, which doesn't count as elastic.", "For Si–Si, over half of the pairs counted lie more than 0.4 Å beyond the sum of their covalent radii, so the figures may take in near contacts as well as bonds."]}, "run_times": ["tight r²SCAN relaxation in our DFT code, 6 runs (96 to 104 atoms): 37 to 93 s each on 16 vCPUs (AMD EPYC, Intel Xeon).", "r²SCAN relaxations in our DFT code at a strain of each sign, 26 runs (96 to 104 atoms): 62 to 299 s each on 16 vCPUs (AMD EPYC, Intel Xeon)."]}